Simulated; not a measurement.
{"formula": "KF", "space_group": "Fm-3m", "property": "relaxed structure and ground state", "method": {"name": "revPBE+D3", "program": "dft", "in_general": "The crystal is relaxed with density functional theory in a plane-wave PAW code, using revPBE+D3, with spin. That is revPBE, a GGA functional, with the D3(BJ) correction for dispersion forces. DFT starts from a learned potential's guess (PET-MAD or PET-OMat) where that lies near the starting structure, and from the starting structure too where the guess goes far. A few collinear magnetic orders are tried wherever a moment survives, and the relaxation keeps the starting symmetry unless such an order lowers it. All this is at 0 K, for perfectly ordered crystals, without zero-point energy, spin–orbit coupling or a Hubbard U."}, "structure": {"cell": {"a": 5.41}, "sites": [["K", "4a", 0, 0, 0], ["F", "4b", 0.5, 0.5, 0.5]], "relaxed_in": "revPBE+D3", "starting_structure": "a measured one from the Crystallography Open Database", "before_relaxation": {"space_group": "Fm-3m", "cell": {"a": 5.347}, "sites": [["K", "4a", 0, 0, 0], ["F", "4b", 0.5, 0.5, 0.5]]}}, "values": {"volume_Å3_per_atom": 19.79, "density_g_per_cm3": 2.44, "formation_energy_eV_per_atom": -2.789, "band_gap_eV": 6.29, "least_direct_gap_eV": 6.29, "magnetic_order": "none"}, "measured": ["Measured at an unlisted temperature: a = 5.347 Å (Wyckoff, Crystal Structures, volume 1, 1963; COD 9008652). The relaxed volume is 3.6% larger."], "notes_on_the_results": {"notes": ["Relaxed KF: space group Fm-3m, 2 atoms in the primitive cell, 19.79 Å³ per atom, 2.44 g/cm³", "Neighbours: K has 6 F at 2.70 Å [KF₆ octahedron]. F has 6 K at 2.70 Å. The shortest K–K distance is 3.83 Å.", "Formation energy: −2.789 eV per atom, from bcc K (space group Im-3m) and F₂ molecules.", "Magnetism: no moments survive from a start with parallel spins.", "Band gap (revPBE+D3): 6.29 eV, direct, at Γ."]}, "run_times": {"this_calculation": ["revPBE+D3 single point, 2 runs (2 atoms): 1 s (6×6×6 k-mesh, spin-polarised) and 1 s (1,024 k-points) on 4 vCPUs (Intel Xeon).", "revPBE+D3 relaxation (2 atoms, 6×6×6 k-mesh, 4 steps): 2 s on 4 vCPUs (Intel Xeon).", "revPBE+D3 single point with band energies, 2 runs (2 atoms, 6×6×6 k-mesh): 1 s (bands at 68 k-points) and 1 s (bands at 2 k-points) on 4 vCPUs (Intel Xeon).", "s-dftd3, D3 dispersion energies at several volumes (2 atoms): 1 s on 4 vCPUs (AMD EPYC).", "Together these used 28 vCPU-seconds."]}}